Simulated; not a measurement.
{"material": "Ta(110) on N-ended Ta₂N(−12−11) (ε-Fe₂N structure)", "family": "metal films on conducting carbides and nitrides", "design": {"metal": "Ta(110)", "substrate": "Ta2N(-12-11):N"}, "interface": "Ta(110) on N-ended Ta₂N(−12−11) (ε-Fe₂N structure)", "metal_structure": "bcc", "model": "A clean film on a clean face, at 0 K. It is strained to a common cell with at least six of its atoms to a layer, and never to a smaller one or a multiple of that, even where the two lattices match, so it usually meets the face at many different sites. The work of adhesion is the work to part them, or twice the metal's surface energy if that is less. The contact angle follows from it by the Young–Dupré equation.", "method": "r²SCAN+rVV10 with PAW at 450 eV, in the DFT code. The learned potential PET-MAD searched for the face's reconstruction and the film's placing, and DFT relaxed the lowest that it found, with the ceramic's lower half held and the film's outer layers rigid. There is no dipole correction. Each material's crystal and surface energy, and an insulator's band edges, were calculated once beforehand, and aren't among this design's timed runs.", "check_against_measurements": {"summary": "The work of adhesion was compared with published wetting, mostly read at second hand (Samsonov 1980, Xiao 1996, Nicholas 1998, Frage 2002, and others). Nearly all is of liquid drops, whose works were divided by 0.78, the median ratio of the liquids' measured tensions to the calculated surface energies. Only six pairs on these crystals were scored, too few for a verdict. Changes between Ag, Cu, Co and Ni on TiN were 0.89 J/m² off, against 1.68 for predicting none. The one change of substrate was 2.7 J/m² off, against a single doubtful angle for Co on ZrN, so the least change is supported only for a change of metal. On TiN and TiC, Ag, Cu, Co and Sn came out 0.5 to 1.2 J/m² too high. Pairs that reacted in the laboratory or were disputed were left out, though some are allowed here, such as Co on TiC. The angle was not scored, and the height is unchecked. Those six are all on the rock salt structure. Two that were found later, Cu on Mo₂C and Ag on Ti₂SnC, were missed by 0.1 and 0.2 J/m². The second was calculated to wet fully, so its value is just twice silver's surface energy. The other structures are unchecked, as are films of Sb, Bi and compounds.", "properties": {"work of adhesion": {"bar": "missed, with an error in a change of 1.30 J/m² where at most 0.45 was allowed, on 4 independent changes where 8 were needed", "least_change_taken_as_resolved": "1.5 J/m²"}}}, "warnings": ["This face's ending names its highest atoms, or an ionic crystal's highest cation, which needn't make up its whole outer plane."], "work_of_adhesion_J_per_m2": 4.62, "work_to_part_J_per_m2": 4.62, "work_to_part_before_sides_relax_J_per_m2": 5.6, "work_to_part_by_PET_MAD_J_per_m2": 4.22, "given_back_as_sides_relax_J_per_m2": {"film": 0.51, "ceramic": 0.48}, "contact_angle_degrees": 52, "metal_surface_energy_J_per_m2": 2.86, "ceramic_surface_energy_mean_of_both_faces_J_per_m2": 2.78, "first_layer_above_highest_ceramic_atom_angstrom": 1.24, "first_layer_to_nearest_ceramic_atom": {"Ta–Ta": {"least_angstrom": 2.69, "mean_angstrom": 2.83, "film_atoms": 13, "film_atoms_near_the_least": 13, "near_means_within_angstrom": 0.35}, "Ta–N": {"least_angstrom": 2.12, "mean_angstrom": 2.57, "film_atoms": 13, "film_atoms_near_the_least": 9, "near_means_within_angstrom": 0.35}}, "in_the_top_angstrom_of_a_cell_of_the_bare_face": "3 N and 2 Ta", "area_angstrom2": 102.1, "film_principal_strains": [0.0608, -0.0357], "angle_as_laid_between_film_shortest_in_plane_bond_and_face_shortest_repeat_degrees": 23.1, "k_mesh": [4, 2, 1], "crystals": ["Ta₂N is indexed in P-31m, with a = 5.279 Å, c = 4.921 Å, as DFT relaxed it. It started from the Materials Project's entry mp-1079438, which PET-MAD relaxed first."], "structure_relaxed_by_PET_MAD": {"cell_angstrom": [[7.217, 0.0, 0.0], [2.849, 14.149, 0.0], [0.0, 0.0, 27.705]], "elements": ["Ta", "Ta", "Ta", "Ta", "Ta", "Ta", "N", "N", "N", "N", "Ta", "Ta", "Ta", "Ta", "Ta", "Ta", "N", "N", "Ta", "Ta", "Ta", "Ta", "Ta", "Ta", "N", "N", "N", "N", "Ta", "Ta", "Ta", "Ta", "Ta", "Ta", "N", "N", "Ta", "Ta", "Ta", "Ta", "Ta", "Ta", "N", "N", "N", "N", "Ta", "Ta", "Ta", "Ta", "Ta", "Ta", "N", "N", "Ta", "Ta", "Ta", "Ta", "Ta", "Ta", "N", "N", "N", "N", "Ta", "Ta", "Ta", "Ta", "Ta", "Ta", "N", "N", "Ta", "Ta", "Ta", "Ta", "Ta", "Ta", "Ta", "Ta", "Ta", "Ta", "Ta", "Ta", "Ta", "Ta", "Ta", "Ta", "Ta", "Ta", "Ta", "Ta", "Ta", "Ta", "Ta", "Ta", "Ta", "Ta", "Ta", "Ta", "Ta", "Ta", "Ta", "Ta", "Ta", "Ta", "Ta", "Ta", "Ta", "Ta", "Ta", "Ta", "Ta", "Ta", "Ta", "Ta", "Ta", "Ta", "Ta", "Ta", "Ta", "Ta", "Ta", "Ta"], "positions_angstrom": [[1.958, 1.602, 5.676], [3.382, 8.676, 5.676], [7.266, 3.865, 5.649], [8.69, 10.94, 5.649], [5.224, 6.359, 5.649], [6.648, 13.434, 5.649], [7.007, 1.796, 5.5], [8.431, 8.871, 5.5], [3.145, 6.513, 5.501], [4.569, 13.588, 5.501], [2.906, 4.387, 5.88], [4.33, 11.462, 5.88], [4.875, 1.981, 5.88], [6.3, 9.056, 5.88], [8.278, 6.776, 5.95], [9.702, 13.851, 5.95], [6.759, 5.533, 6.813], [8.183, 12.608, 6.813], [5.252, 4.3, 7.81], [6.677, 11.374, 7.81], [7.16, 1.908, 7.843], [8.584, 8.983, 7.843], [3.284, 6.642, 7.844], [4.708, 13.716, 7.844], [3.113, 4.486, 7.971], [4.538, 11.561, 7.971], [5.013, 2.166, 7.97], [6.437, 9.24, 7.97], [4.836, 0.018, 8.198], [6.26, 7.093, 8.198], [0.973, 4.736, 8.197], [2.398, 11.811, 8.197], [2.894, 2.368, 8.208], [4.318, 9.442, 8.208], [1.424, 1.166, 9.18], [2.849, 8.241, 9.18], [8.562, 7.027, 10.177], [10.014, 14.099, 10.162], [3.362, 4.689, 10.166], [4.67, 11.754, 10.182], [5.249, 2.318, 10.161], [6.599, 9.368, 10.148], [5.073, 0.182, 10.404], [6.433, 7.249, 10.391], [1.209, 4.9, 10.366], [2.549, 11.967, 10.36], [1.018, 2.774, 10.483], [2.312, 9.829, 10.526], [2.949, 0.362, 10.5], [4.305, 7.491, 10.512], [6.277, 5.121, 10.561], [7.644, 12.182, 10.534], [4.838, 3.906, 11.582], [6.101, 10.934, 11.495], [3.397, 2.642, 12.528], [4.507, 9.871, 12.545], [5.364, 0.437, 12.671], [6.476, 7.31, 12.612], [1.454, 4.995, 12.556], [2.558, 12.102, 12.574], [1.296, 2.813, 12.634], [2.377, 9.961, 12.749], [3.238, 0.542, 12.731], [4.384, 7.697, 12.656], [4.234, 5.546, 12.878], [6.022, 12.547, 12.862], [6.457, 3.107, 12.776], [7.506, 10.002, 12.792], [1.15, 0.665, 12.698], [2.289, 7.834, 12.868], [8.035, 6.517, 13.861], [9.851, 13.792, 13.892], [13.224, 14.587, 15.004], [10.444, 15.501, 15.22], [8.003, 16.753, 15.178], [12.721, 17.772, 15.161], [10.256, 18.957, 15.126], [7.819, 19.826, 15.471], [12.577, 20.81, 15.315], [10.172, 22.107, 15.264], [14.77, 22.874, 15.069], [12.263, 24.252, 15.018], [9.424, 25.221, 15.223], [14.065, 26.565, 15.013], [8.414, 13.255, 15.276], [6.292, 12.805, 17.479], [10.944, 13.9, 17.51], [8.368, 14.984, 17.508], [13.009, 16.07, 17.493], [10.486, 17.174, 17.535], [7.939, 18.205, 17.619], [12.628, 19.308, 17.572], [10.108, 20.429, 17.576], [14.782, 21.574, 17.575], [12.231, 22.641, 17.525], [9.67, 23.72, 17.564], [14.326, 24.772, 17.432], [11.761, 25.851, 17.502], [13.306, 14.442, 19.875], [10.75, 15.531, 19.875], [8.193, 16.619, 19.875], [12.854, 17.708, 19.875], [10.297, 18.796, 19.875], [7.741, 19.884, 19.875], [12.401, 20.973, 19.875], [9.844, 22.061, 19.875], [14.504, 23.15, 19.875], [11.948, 24.238, 19.875], [9.391, 25.326, 19.875], [14.052, 26.415, 19.875], [8.646, 13.354, 19.875], [6.316, 12.81, 22.205], [10.976, 13.898, 22.205], [8.42, 14.986, 22.205], [13.08, 16.075, 22.205], [10.524, 17.163, 22.205], [7.967, 18.252, 22.205], [12.627, 19.34, 22.205], [10.071, 20.429, 22.205], [14.731, 21.517, 22.205], [12.174, 22.605, 22.205], [9.618, 23.694, 22.205], [14.278, 24.782, 22.205], [11.722, 25.871, 22.205]]}, "structure_relaxed_by_DFT": {"cell_angstrom": [[7.217, 0.0, 0.0], [2.849, 14.149, 0.0], [0.0, 0.0, 27.705]], "elements": ["Ta", "Ta", "Ta", "Ta", "Ta", "Ta", "N", "N", "N", "N", "Ta", "Ta", "Ta", "Ta", "Ta", "Ta", "N", "N", "Ta", "Ta", "Ta", "Ta", "Ta", "Ta", "N", "N", "N", "N", "Ta", "Ta", "Ta", "Ta", "Ta", "Ta", "N", "N", "Ta", "Ta", "Ta", "Ta", "Ta", "Ta", "N", "N", "N", "N", "Ta", "Ta", "Ta", "Ta", "Ta", "Ta", "N", "N", "Ta", "Ta", "Ta", "Ta", "Ta", "Ta", "N", "N", "N", "N", "Ta", "Ta", "Ta", "Ta", "Ta", "Ta", "N", "N", "Ta", "Ta", "Ta", "Ta", "Ta", "Ta", "Ta", "Ta", "Ta", "Ta", "Ta", "Ta", "Ta", "Ta", "Ta", "Ta", "Ta", "Ta", "Ta", "Ta", "Ta", "Ta", "Ta", "Ta", "Ta", "Ta", "Ta", "Ta", "Ta", "Ta", "Ta", "Ta", "Ta", "Ta", "Ta", "Ta", "Ta", "Ta", "Ta", "Ta", "Ta", "Ta", "Ta", "Ta", "Ta", "Ta", "Ta", "Ta", "Ta", "Ta", "Ta", "Ta"], "positions_angstrom": [[1.958, 1.602, 5.676], [3.382, 8.676, 5.676], [7.266, 3.865, 5.649], [8.69, 10.94, 5.649], [5.224, 6.359, 5.649], [6.648, 13.434, 5.649], [7.007, 1.796, 5.5], [8.431, 8.871, 5.5], [3.145, 6.513, 5.501], [4.569, 13.588, 5.501], [2.906, 4.387, 5.88], [4.33, 11.462, 5.88], [4.875, 1.981, 5.88], [6.3, 9.056, 5.88], [8.278, 6.776, 5.95], [9.702, 13.851, 5.95], [6.759, 5.533, 6.813], [8.183, 12.608, 6.813], [5.252, 4.3, 7.81], [6.677, 11.374, 7.81], [7.16, 1.908, 7.843], [8.584, 8.983, 7.843], [3.284, 6.642, 7.844], [4.708, 13.716, 7.844], [3.113, 4.486, 7.971], [4.538, 11.561, 7.971], [5.013, 2.166, 7.97], [6.437, 9.24, 7.97], [4.836, 0.018, 8.198], [6.26, 7.093, 8.198], [0.973, 4.736, 8.197], [2.398, 11.811, 8.197], [2.894, 2.368, 8.208], [4.318, 9.442, 8.208], [1.424, 1.166, 9.18], [2.849, 8.241, 9.18], [8.569, 7.027, 10.153], [10.017, 14.106, 10.145], [3.353, 4.7, 10.149], [4.722, 11.757, 10.148], [5.285, 2.325, 10.142], [6.633, 9.388, 10.151], [5.065, 0.18, 10.382], [6.439, 7.254, 10.355], [1.192, 4.901, 10.344], [2.583, 11.974, 10.336], [1.012, 2.778, 10.484], [2.341, 9.841, 10.502], [2.935, 0.375, 10.495], [4.299, 7.486, 10.517], [6.26, 5.121, 10.549], [7.664, 12.201, 10.523], [4.83, 3.913, 11.568], [6.15, 10.96, 11.483], [3.39, 2.618, 12.422], [4.598, 9.837, 12.524], [5.305, 0.39, 12.578], [6.512, 7.328, 12.518], [1.412, 5.021, 12.493], [2.698, 12.097, 12.481], [1.294, 2.867, 12.644], [2.497, 9.983, 12.697], [3.163, 0.537, 12.677], [4.4, 7.694, 12.679], [4.207, 5.571, 12.865], [5.865, 12.554, 12.835], [6.395, 3.072, 12.8], [7.602, 10.134, 12.795], [1.064, 0.728, 12.727], [2.26, 7.86, 12.782], [7.948, 6.523, 13.804], [9.715, 13.722, 13.848], [13.111, 14.5, 14.947], [10.065, 15.31, 15.211], [7.702, 16.735, 15.085], [12.295, 17.532, 14.945], [10.025, 18.937, 15.024], [7.578, 19.539, 15.495], [12.44, 20.642, 15.197], [10.125, 22.135, 15.195], [14.657, 22.53, 14.929], [12.343, 24.247, 14.961], [9.074, 24.95, 15.152], [13.981, 26.633, 15.002], [8.187, 12.864, 15.038], [6.104, 12.672, 17.387], [10.73, 13.759, 17.478], [8.137, 14.822, 17.376], [12.773, 15.921, 17.399], [10.279, 17.058, 17.441], [7.733, 18.033, 17.609], [12.42, 19.133, 17.462], [9.914, 20.329, 17.458], [14.577, 21.392, 17.532], [12.059, 22.493, 17.402], [9.477, 23.555, 17.521], [14.143, 24.624, 17.347], [11.568, 25.718, 17.428], [13.104, 14.293, 19.749], [10.547, 15.382, 19.749], [7.991, 16.47, 19.749], [12.651, 17.559, 19.749], [10.094, 18.647, 19.749], [7.538, 19.735, 19.749], [12.198, 20.824, 19.749], [9.642, 21.912, 19.749], [14.302, 23.001, 19.749], [11.745, 24.089, 19.749], [9.189, 25.178, 19.749], [13.849, 26.266, 19.749], [8.444, 13.205, 19.749], [6.113, 12.661, 22.079], [10.774, 13.749, 22.079], [8.217, 14.838, 22.079], [12.877, 15.926, 22.079], [10.321, 17.014, 22.079], [7.764, 18.103, 22.079], [12.424, 19.191, 22.079], [9.868, 20.28, 22.079], [14.528, 21.368, 22.079], [11.972, 22.456, 22.079], [9.415, 23.545, 22.079], [14.075, 24.633, 22.079], [11.519, 25.722, 22.079]]}, "notes_on_the_results": {"warnings": ["The ceramic's top, from which the height is taken, is at its highest N, and 0.20 Å above the bare face's. Of the atoms in its outer 1 Å, 2 of 6 N have risen by 0.16 to 0.20 Å, 4 of 6 Ta have risen by 0.18 to 0.25 Å and 4 of 6 N have sunk by 0.14 to 0.19 Å. The rest have kept their heights within 0.1 Å."]}, "run_times": ["search of a film's placings with PET-MAD (124 atoms): 94 s on 16 vCPUs (AMD EPYC).", "r²SCAN+rVV10 relaxation of a slab, 5 runs (52 to 124 atoms): 33 to 1,038 s each on 16 vCPUs (AMD EPYC, Intel Xeon)."]}